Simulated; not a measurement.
{"formula": "AgSbOS", "space_group": "P2_1", "property": "spin–orbit splittings at the band edges", "method": {"name": "r²SCAN with spin–orbit coupling", "program": "dft", "known_error": "In our tests on 11 semiconductors with no atom heavier than tellurium, r²SCAN's split-off energies were typically 5% under the measured ones (in Carrier and Wei, arXiv:cond-mat/0403409), while its gaps are usually too narrow, and its spin splittings have had only one test against measurement (Sakano et al., arXiv:1205.3005)."}, "notes": ["The bands, and so the gap, were made self-consistent with spin–orbit coupling, with no atom moved.", "Coordinates of k are in the reciprocal axes of the conventional cell.", "The remaining notes are on the crystal's structure and ground state.", "r²SCAN puts Cu's and Ag's filled d levels too high, so such a compound's gap is typically 0.6 to 1.1 eV too narrow, and can close."], "caution": "The crystal's structure or ground state is in some doubt; see the notes after the results.", "structure": {"cell": {"a": 5.421, "b": 5.346, "c": 12.207, "beta": 102.36}, "sites": [["Ag", "2a", 0.0095, 0.0693, 0.1691], ["Ag", "2a", 0.3005, 0, -0.0082], ["Sb", "2a", -0.0771, 0.5734, 0.5668], ["Sb", "2a", 0.4124, 0.111, 0.7134], ["O", "2a", 0.1897, -0.1684, 0.5623], ["O", "2a", 0.2198, 0.3116, 0.5789], ["S", "2a", 0.057, 0.0563, 0.8062], ["S", "2a", 0.4997, 0.0298, 0.1831]], "relaxed_in": "r²SCAN", "starting_structure": "a calculated one from the Open Quantum Materials Database"}, "values": {"r²SCAN_gap_without_the_coupling_eV": 0.8, "r²SCAN_gap_with_the_coupling_eV": 0.79, "valence_top_at": "near k = (0.5, 0.5, 0.01)", "conduction_bottom_at": "zone-boundary point k = (0, 0, 0.5)", "valence_spin_splitting_meV": 1, "conduction_spin_splitting_meV": 0, "conduction_spin_splitting_coefficient_α_eV_Å": "under 0.05"}, "ground_state": {"method": "r²SCAN", "program": "dft", "energy_above_hull_meV_per_atom": 93, "magnetic_order": "none"}, "notes_on_the_results": {"notes": ["Without the coupling, neither edge is a threefold level that lies clear of the other bands, so no split-off energy is given.", "Spins at the valence edge: the band's two branches lie within 1 meV of each other. At the zone-boundary point k = (0.5, 0.5, 0) the level is fourfold, or nearly, so no one linear coefficient describes it. In the directions that were tried, a step of 0.004 Å⁻¹ parts the two levels nearest the gap as an α of up to 0.10 eV Å would, which doesn't count.", "Spins at the conduction edge: the band's two branches lie within 1 meV of each other. Near the zone-boundary point k = (0, 0, 0.5) they have no splitting that is linear in k, or one with a coefficient under 0.05 eV Å. The fit gives about 0.034, which is too small to be resolved here.", "The remaining notes are on the crystal's structure and ground state.", "The crystal's relaxation moved far from the starting structure."]}, "run_times": {"this_property": ["r²SCAN+SOC single point with band energies (16 atoms, 50 k-points, with a search for the band edges over many further k-points): 4.1 min on 16 vCPUs (Intel Xeon)."]}}